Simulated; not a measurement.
{"film": "amorphous In–Zn oxide (In:Zn = 1:1)", "defect": "an oxygen vacancy", "method": "Plane-wave PAW DFT in VASP 6.6.1, with the potentials In_d, Ga_d_GW, Zn, O and H, at 450 eV, in a periodic amorphous cell of about 72 metal atoms, made self-consistent at the one k-point (¼, ¼, ¼). Each run begins with a rough one in PBEsol, which in a charged cell gives a BRMIX warning, as it starts from neutral atoms. Every run is a single point at a structure that r²SCAN relaxed in our DFT code, in a cell that a learned potential had quenched. A defect's structure is a minimum from a search about one site. It needn't be the lowest there, nor its charge the stable one. The cell has one defect for about 100 O, and a uniform background cancels any charge. Its O are matched to the perfect film's by the least movement, which also names any vacant site, and a distance from the defect is from the nearest of that site and its H. The O K edge is the absorption of X-rays by one O's 1s electron, in the dipole approximation, as the mean of three polarisations. The cell is made self-consistent, without spin, with a whole 1s electron or half of one taken from that O and from the cell, in the meta-GGA r²SCAN or LAK. With that density held, the empty levels are found at four special k-points. A line's energy is its level, plus the cost in total energy of the whole hole in the same functional, plus one constant for each method, which puts crystalline ZnO's highest peak at 537.6 eV, the median of seven published spectra, which span 1.1 eV. Lines are Gaussians, 1 eV wide at half height, and there are no vibrations or excitations of a second electron. Everything is for 528 to 548 eV. The edge is where the cross-section first reaches 0.25 Mb, the mean energy is weighted by it, and a peak is a maximum that stands out by 3% of the highest. An initial-state shift is the depth of r²SCAN's 1s level with no hole, less the mean in the perfect cell. For that, the levels of the half of the atoms that lie furthest from the defect are aligned with the perfect cell's. The O is the hydroxyl's, or at a vacancy the one within 4 Å whose level the vacancy changes most, up or down. It's compared with the O at the same site of the perfect film. A film's spectrum would be the mean over all its O. In, Ga and Zn count as bonded to O within 2.65, 2.35 and 2.5 Å, and to H within 2.45, 2.2 and 2.25, and H to O within 1.3. Sites with no such form, which can be most of them, give no value. Two sites that lead to one form count once, and a quantity is over those that have it in all its methods.", "film's_making": "The film is modelled by 7 cubic, periodic and stoichiometric cells of 162 atoms, with no surface and no hydrogen of their own. A learned potential cooled each from a melt, at 10 K/ps from 1,900 to 700 K, at no pressure. 5 more of this film's cells were dropped for beginning to crystallise. r²SCAN relaxed the cells to zero pressure, though a cube keeps a shear stress of about 1 GPa, and aged them: it put a vacancy (neutral, and +2) or a proton at each O, or a hydride beside each metal atom, relaxed, undid that and relaxed again, and kept any form that was over 0.04 eV lower with no O–O or metal–metal bond. A wider search can still find lower ones. A sputtered or ALD film isn't made so, and its structure may differ.", "known_errors": "At three sites in r²SCAN with a whole hole, a 3×3×3 mesh in place of the four k-points changed the cross-section by 1% on average, and moved the edge and peaks by at most 0.1 eV, though a faint peak can come or go. No larger cell was tried, and no second code has repeated a spectrum.", "lab_check": "Six measured peaks of crystalline β-Ga₂O₃, In₂O₃ and Mg(OH)₂ were compared with our nearest ones. On the scale that we had fixed beforehand, from the highest peaks of ZnO and MgO, r²SCAN's with a whole hole were 1.0 eV off on average, or 30% of the peaks' spacing, which misses our bar of 15%. That matched different peaks of MgO, so after seeing the spectra we set the scale here on ZnO alone. On it the miss is 0.5 eV (15%) with a whole hole in either functional, which is no fresh test. Half a hole does as well on the oxides, but gives no separate first peak in the hydroxide. The heights weren't checked, and we found no measured spectrum of a film like these or of a defect.", "summary_of": "O K edges", "density_g/cm³": 6.32, "cells": 7, "the change from the perfect film in the edge of the most changed O within 4 Å at charge +2, in eV": {"values": 32, "how_many_of_those_are_of_a_form_that": {"leaves a lasting rearrangement of the film": 11, "lies over another that a wider search found at its site": 6, "relaxes to another structure in HSE06": 3}, "mean": {"r²SCAN, whole hole": -0.19, "r²SCAN, half a hole": -0.19, "LAK, whole hole": -0.24}, "standard_deviation": {"r²SCAN, whole hole": 0.4, "r²SCAN, half a hole": 0.41, "LAK, whole hole": 0.42}, "least": {"r²SCAN, whole hole": -1.15, "r²SCAN, half a hole": -1.11, "LAK, whole hole": -1.3}, "most": {"r²SCAN, whole hole": 0.66, "r²SCAN, half a hole": 0.55, "LAK, whole hole": 0.7}, "mean_by_the_atom's_neighbours,_or_for_a_hydroxyl's_H_by_its_O's": {"In2Zn2 (9 values)": {"r²SCAN, whole hole": -0.2, "r²SCAN, half a hole": -0.22, "LAK, whole hole": -0.26}, "In3 (4 values)": {"r²SCAN, whole hole": -0.12, "r²SCAN, half a hole": -0.12, "LAK, whole hole": -0.14}, "In3Zn (8 values)": {"r²SCAN, whole hole": -0.13, "r²SCAN, half a hole": -0.17, "LAK, whole hole": -0.18}, "InZn3 (6 values)": {"r²SCAN, whole hole": -0.11, "r²SCAN, half a hole": -0.01, "LAK, whole hole": -0.2}}}, "the change from the perfect film in the edge of the most changed O within 4 Å at charge 0, in eV": {"values": 25, "how_many_of_those_are_of_a_form_that": {"is shallow in r²SCAN, and may ionise in a larger cell": 6, "leaves a lasting rearrangement of the film": 2, "relaxes to another structure in HSE06": 1}, "mean": {"r²SCAN, whole hole": -0.21, "r²SCAN, half a hole": -0.3, "LAK, whole hole": -0.21}, "standard_deviation": {"r²SCAN, whole hole": 0.25, "r²SCAN, half a hole": 0.27, "LAK, whole hole": 0.25}, "least": {"r²SCAN, half a hole": -0.75}, "mean_by_the_atom's_neighbours,_or_for_a_hydroxyl's_H_by_its_O's": {"In2Zn2 (10 values)": {"r²SCAN, whole hole": -0.22, "LAK, whole hole": -0.23}, "In3Zn (3 values)": {"r²SCAN, whole hole": -0.25, "r²SCAN, half a hole": -0.38, "LAK, whole hole": -0.25}, "InZn3 (7 values)": {"r²SCAN, whole hole": -0.02, "r²SCAN, half a hole": -0.1, "LAK, whole hole": -0.03}}}, "the change from the perfect film in the mean energy of the most changed O within 4 Å at charge +2, in eV": {"values": 32, "how_many_of_those_are_of_a_form_that": {"leaves a lasting rearrangement of the film": 11, "lies over another that a wider search found at its site": 6, "relaxes to another structure in HSE06": 3}, "mean": {"r²SCAN, whole hole": -0.05, "r²SCAN, half a hole": -0.11, "LAK, whole hole": -0.07}, "standard_deviation": {"r²SCAN, whole hole": 0.25, "r²SCAN, half a hole": 0.28, "LAK, whole hole": 0.25}, "least": {"r²SCAN, whole hole": -0.72, "r²SCAN, half a hole": -0.91, "LAK, whole hole": -0.76}, "most": {"r²SCAN, whole hole": 0.4, "r²SCAN, half a hole": 0.44}, "mean_by_the_atom's_neighbours,_or_for_a_hydroxyl's_H_by_its_O's": {"In2Zn2 (9 values)": {"r²SCAN, whole hole": -0.05, "r²SCAN, half a hole": -0.13, "LAK, whole hole": -0.07}, "In3 (4 values)": {"r²SCAN, whole hole": 0.13, "r²SCAN, half a hole": 0.1, "LAK, whole hole": 0.11}, "In3Zn (8 values)": {"r²SCAN, whole hole": -0.13, "r²SCAN, half a hole": -0.19, "LAK, whole hole": -0.14}, "InZn3 (6 values)": {"r²SCAN, whole hole": 0.01, "r²SCAN, half a hole": -0.03, "LAK, whole hole": -0.02}}}, "the change from the perfect film in the mean energy of the most changed O within 4 Å at charge 0, in eV": {"values": 25, "how_many_of_those_are_of_a_form_that": {"is shallow in r²SCAN, and may ionise in a larger cell": 6, "leaves a lasting rearrangement of the film": 2, "relaxes to another structure in HSE06": 1}, "mean": {"r²SCAN, whole hole": -0.05, "r²SCAN, half a hole": -0.14, "LAK, whole hole": -0.04}, "standard_deviation": {"r²SCAN, whole hole": 0.15, "r²SCAN, half a hole": 0.19, "LAK, whole hole": 0.16}, "least": {"r²SCAN, whole hole": -0.27, "r²SCAN, half a hole": -0.47, "LAK, whole hole": -0.25}, "mean_by_the_atom's_neighbours,_or_for_a_hydroxyl's_H_by_its_O's": {"In2Zn2 (10 values)": {"r²SCAN, whole hole": -0.1, "r²SCAN, half a hole": -0.21, "LAK, whole hole": -0.1}, "In3Zn (3 values)": {"r²SCAN, whole hole": 0.05, "r²SCAN, half a hole": -0.06, "LAK, whole hole": 0.06}, "InZn3 (7 values)": {"r²SCAN, whole hole": -0.08, "r²SCAN, half a hole": -0.16, "LAK, whole hole": -0.08}}}, "the edge of the most changed O within 4 Å at charge +2, in eV": {"values": 32, "how_many_of_those_are_of_a_form_that": {"leaves a lasting rearrangement of the film": 11, "lies over another that a wider search found at its site": 6, "relaxes to another structure in HSE06": 3}, "mean": {"r²SCAN, whole hole": 531.38, "r²SCAN, half a hole": 531.19, "LAK, whole hole": 531.27}, "standard_deviation": {"r²SCAN, whole hole": 0.41, "r²SCAN, half a hole": 0.44, "LAK, whole hole": 0.42}, "least": {"r²SCAN, whole hole": 530.22, "r²SCAN, half a hole": 530.0, "LAK, whole hole": 530.06}, "most": {"r²SCAN, whole hole": 532.16, "r²SCAN, half a hole": 531.97, "LAK, whole hole": 532.11}, "mean_by_the_atom's_neighbours,_or_for_a_hydroxyl's_H_by_its_O's": {"In2Zn2 (9 values)": {"r²SCAN, whole hole": 531.47, "r²SCAN, half a hole": 531.29, "LAK, whole hole": 531.38}, "In3 (4 values)": {"r²SCAN, whole hole": 531.04, "r²SCAN, half a hole": 530.85, "LAK, whole hole": 530.95}, "In3Zn (8 values)": {"r²SCAN, whole hole": 531.41, "r²SCAN, half a hole": 531.21, "LAK, whole hole": 531.32}, "InZn3 (6 values)": {"r²SCAN, whole hole": 531.58, "r²SCAN, half a hole": 531.44, "LAK, whole hole": 531.42}}}, "the edge of the most changed O within 4 Å at charge 0, in eV": {"values": 25, "how_many_of_those_are_of_a_form_that": {"is shallow in r²SCAN, and may ionise in a larger cell": 6, "leaves a lasting rearrangement of the film": 2, "relaxes to another structure in HSE06": 1}, "mean": {"r²SCAN, whole hole": 531.47, "r²SCAN, half a hole": 531.2, "LAK, whole hole": 531.41}, "standard_deviation": {"r²SCAN, whole hole": 0.38, "r²SCAN, half a hole": 0.39, "LAK, whole hole": 0.38}, "least": {"LAK, whole hole": 530.75}, "most": {"r²SCAN, whole hole": 532.33, "LAK, whole hole": 532.3}, "mean_by_the_atom's_neighbours,_or_for_a_hydroxyl's_H_by_its_O's": {"In2Zn2 (10 values)": {"r²SCAN, whole hole": 531.38, "r²SCAN, half a hole": 531.1, "LAK, whole hole": 531.32}, "In3Zn (3 values)": {"r²SCAN, whole hole": 531.67, "r²SCAN, half a hole": 531.41, "LAK, whole hole": 531.64}, "InZn3 (7 values)": {"r²SCAN, whole hole": 531.82, "r²SCAN, half a hole": 531.56, "LAK, whole hole": 531.75}}}, "the mean energy of the most changed O within 4 Å at charge +2, in eV": {"values": 32, "how_many_of_those_are_of_a_form_that": {"leaves a lasting rearrangement of the film": 11, "lies over another that a wider search found at its site": 6, "relaxes to another structure in HSE06": 3}, "mean": {"r²SCAN, whole hole": 538.29, "r²SCAN, half a hole": 538.38, "LAK, whole hole": 538.25}, "standard_deviation": {"r²SCAN, whole hole": 0.27, "LAK, whole hole": 0.26}, "least": {"r²SCAN, whole hole": 537.74, "r²SCAN, half a hole": 537.62, "LAK, whole hole": 537.67}, "most": {"r²SCAN, whole hole": 538.8, "r²SCAN, half a hole": 539.03, "LAK, whole hole": 538.72}, "mean_by_the_atom's_neighbours,_or_for_a_hydroxyl's_H_by_its_O's": {"In2Zn2 (9 values)": {"r²SCAN, whole hole": 538.28, "r²SCAN, half a hole": 538.37, "LAK, whole hole": 538.24}, "In3 (4 values)": {"r²SCAN, whole hole": 538.21, "r²SCAN, half a hole": 538.24, "LAK, whole hole": 538.17}, "In3Zn (8 values)": {"r²SCAN, whole hole": 538.15, "r²SCAN, half a hole": 538.22, "LAK, whole hole": 538.11}, "InZn3 (6 values)": {"r²SCAN, whole hole": 538.58, "r²SCAN, half a hole": 538.73, "LAK, whole hole": 538.51}}}, "the mean energy of the most changed O within 4 Å at charge 0, in eV": {"values": 25, "how_many_of_those_are_of_a_form_that": {"is shallow in r²SCAN, and may ionise in a larger cell": 6, "leaves a lasting rearrangement of the film": 2, "relaxes to another structure in HSE06": 1}, "mean": {"r²SCAN, whole hole": 538.38, "r²SCAN, half a hole": 538.44, "LAK, whole hole": 538.35}, "standard_deviation": {"r²SCAN, whole hole": 0.23, "r²SCAN, half a hole": 0.27, "LAK, whole hole": 0.23}, "mean_by_the_atom's_neighbours,_or_for_a_hydroxyl's_H_by_its_O's": {"In2Zn2 (10 values)": {"r²SCAN, whole hole": 538.3, "r²SCAN, half a hole": 538.34, "LAK, whole hole": 538.28}, "In3Zn (3 values)": {"r²SCAN, whole hole": 538.46, "r²SCAN, half a hole": 538.54, "LAK, whole hole": 538.46}, "InZn3 (7 values)": {"r²SCAN, whole hole": 538.51, "r²SCAN, half a hole": 538.64, "LAK, whole hole": 538.47}}}}